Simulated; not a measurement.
{"formula": "FrNaPo", "space_group": "P4/nmm", "property": "orbital make-up of the electronic states", "method": {"name": "r²SCAN+rVV10, with Löwdin's projections of the states", "program": "our DFT code", "known_error": "In our tests on 61 crystals, our DFT code and VASP agreed within 0.05 eV on a centre and 1 point on a share nine times in ten, but another choice of orbitals often changes a share by 10 to 60% of itself, and typically moves a centre by 0.1 eV, or by 0.3 for an early metal's d and 0.7 for a metal's p."}, "notes": ["Our DFT code projects the states on free atoms' orbitals, made orthogonal by Löwdin's method, and our own script averages over energy, so counts and shares are approximate.", "A shell's centre is the mean energy of the middle 80% of its filled states, over all its element's atoms, and its marks are the means around their 10% and 90% points. Its count includes its share of the bonds, so a formally empty shell has one too.", "Energies are from the valence-band top, and states are counted down to −17 eV. A shell may have gaps between its marks, so its centre is a mean and needn't be a level. Weight in a distant band can pull a mark far out, and the centre too.", "The shares of the highest filled and the lowest empty state are means over any states that are degenerate with them. Those within 0.3 eV can differ, since a flatter band nearby can outweigh that state.", "These states are calculated without spin–orbit coupling, which would split Po 6p.", "The remaining notes are on the crystal's structure and ground state.", "Nearly all the compounds of Fr and Po from which the hull is built are copies of like elements' compounds, so a missing competing phase is likelier than usual.", "Without spin–orbit coupling, the gap in r²SCAN+rVV10 of a compound of Pb, Bi or Po can be far wider than the real one, as it is in PbTe and Bi₂Te₃.", "With spin–orbit coupling a gap in r²SCAN+rVV10 is usually too narrow, so it needn't be nearer the real one than the gap without."], "caution": "Some of these results are doubtful; see the notes after them.", "values": {"filled_shells": {"Po 6p": {"electrons_per_atom": 5.3, "centre_eV": -0.69, "lower_mark_eV": -1.4, "upper_mark_eV": -0.3}}, "shares_within_0.3_eV_of_the_valence_band_top_percent": {"Po 6p": 96, "the rest": 4}, "shares_within_0.3_eV_of_the_conduction_band_bottom_percent": {"Po 6p": 6, "the rest": 94}, "shares_of_the_highest_filled_state_percent": {"Po 6p": 97, "the rest": 3}, "shares_of_the_lowest_empty_state_percent": {"the rest": 100}}, "structure": {"origin_choice": 2, "cell": {"a": 5.43, "c": 8.806}, "sites": [["Fr", "2c", 0.25, 0.25, 0.3458], ["Na", "2a", 0.75, 0.25, 0], ["Po", "2c", 0.25, 0.25, 0.8022]], "relaxed_in": "r²SCAN+rVV10", "starting_structure": "a guess, made by putting other elements into another crystal's structure, with its cell estimated from like compounds, by learned potentials and a fit to DFT's volumes"}, "ground_state": {"method": "r²SCAN+rVV10", "program": "our DFT code", "energy_above_hull_meV_per_atom": 0, "magnetic_order": "none"}, "notes_on_the_results": {"notes": ["At the conduction-band bottom the band is so light that few k-points lie near it, so the shares within 0.3 eV of it may be off by 10 points.", "The rest of the states lies in shells that aren't named, such as most elements' outer s, or in no orbital, as between the atoms. At the conduction-band bottom it is so large that the named shells are a poor description. Most metals' empty p shells aren't projected on, so their neighbours' counts and shares take in part of that weight."]}, "run_times": {"this_property": ["Our DFT code, r²SCAN+rVV10 single point with density of states (6 atoms, 75 k-points, 700-point k-mesh for the density of states): 10 s on 16 vCPUs (AMD EPYC)."]}}